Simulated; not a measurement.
{"formula": "YMnNi4", "space_group": "F-43m", "property": "magnetic moments under pressure", "method": {"name": "r²SCAN, from cells of slightly less and more volume with the shape and atoms relaxed, at 0 K", "program": "dft", "known_error": "In our tests of r²SCAN on three strongly magnetic metals, the net moment's fall with pressure was within 12% of the measured one in two of them, but three times too small in YFe₂, and in 29 crystals whose d ln m/d ln V was 1 or more, another meta-GGA found no magnetic order in half, and typically differed by a factor of two in the rest."}, "notes": ["The remaining notes are on the crystal's structure and ground state.", "A real form can lie above another if it is made at high pressure or temperature. DFT can also misrank two forms, as r²SCAN puts rutile above anatase, and hcp Co above bcc.", "r²SCAN can give a metal moments that are too large, or that the real one lacks, and can choose the wrong order."], "caution": "The crystal's structure or ground state is in some doubt; see the notes after the results.", "values": {"log_moment_slope_with_log_volume": 0.36, "hydrostatic_bulk_modulus_GPa": 147}, "structure": {"cell": {"a": 6.887}, "sites": [["Y", "4a", 0, 0, 0], ["Mn", "4c", 0.25, 0.25, 0.25], ["Ni", "16e", 0.6237, 0.6237, 0.6237]], "relaxed_in": "r²SCAN", "starting_structure": "a calculated one from the Materials Project"}, "ground_state": {"method": "r²SCAN", "program": "dft", "energy_above_hull_meV_per_atom": 15, "magnetic_order": "ferromagnetic"}, "notes_on_the_results": {"notes": ["With 2% less and more volume (steps of 0.02 in ln V), and the shape and atoms relaxed, in the same magnetic order, the pressure changes by +3.07 and −2.80 GPa, which is a bulk modulus of 147 GPa.", "The integral of the spin density's size, which is 1.10 μB per atom, changes by −0.73% when squeezed and by +0.73% when stretched, so d ln m/d ln V is 0.36. The net moment changes by −0.011 and +0.011 μB per formula unit.", "The remaining notes are on the crystal's structure and ground state.", "Another structure of this formula, one built by analogy with a form of LaNi₄Pt, in space group Cmmm, lies 9 meV per atom below the crystal."]}, "run_times": {"this_property": ["r²SCAN relaxation in a fixed cell, 3 runs (6 atoms, 10×10×10 k-mesh, spin-polarised): from 9 s to 14 s (both of those: 3 steps) on 16 vCPUs (AMD EPYC), summing to 34 s."]}}